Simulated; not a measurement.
{"formula": "Ag2ScInS4", "space_group": "I-4", "property": "large polarons", "method": {"name": "r²SCAN, by Fröhlich's model and Feynman's solution of it, from the band masses, the Born charges and the vibrations at Γ", "program": "dft", "known_error": "In our tests on six simple semiconductors and halides, the electrons' coupling lay within 20% of the value that follows from measurements in five (listed by Devreese, arXiv:cond-mat/0004497) and was half of it in CuCl (whose measured phonon we took from memory), and holes, edges of d or f bands and compounds of Pb, Bi or Po weren't tested."}, "notes": ["Spin–orbit coupling is left out. Where an edge is made of the levels of In, other than s levels, it can change that carrier's mass severalfold, and the other values change with the mass.", "Masses are in electron masses, at the polar phonons' energy from each band edge, and α is the Fröhlich coupling. The model leaves out short-range forces, which can trap a carrier whatever its α.", "Here k is in the reciprocal vectors of the cell that is given.", "The remaining notes are on the crystal's structure and ground state.", "r²SCAN puts Cu's and Ag's filled d levels too high, so such a compound's gap is typically 0.6 to 1.1 eV too narrow, and can close."], "values": {"electron_frohlich_coupling": 0.734, "electron_polaron_binding_meV": 26, "electron_polaron_mass_m_e": 0.46, "hole_frohlich_coupling": 1.74, "hole_polaron_binding_meV": 62, "hole_polaron_mass_m_e": 3.6, "mean_longitudinal_polar_phonon_meV": 35}, "structure": {"cell": {"a": 5.837, "c": 11.459}, "sites": [["Ag", "2a", 0, 0, 0], ["Ag", "2c", 0, 0.5, 0.25], ["Sc", "2b", 0, 0, 0.5], ["In", "2d", 0, 0.5, 0.75], ["S", "8g", 0.2352, 0.2489, 0.6241]], "relaxed_in": "r²SCAN", "starting_structure": "a calculated one from the Alexandria database"}, "ground_state": {"method": "r²SCAN", "program": "dft", "energy_above_hull_meV_per_atom": 75, "magnetic_order": "none"}, "notes_on_the_results": {"notes": ["ε∞ is 6.01 and ε₀ is 9.12, and 1/ε∞ − 1/ε₀, as a mean over directions, is 0.0568. The longitudinal polar modes that screen most lie between 17 and 48 meV.", "Electrons, at Γ: the conductivity mass is 0.41, and α uses ⟨√m⟩² = 0.40. Summed over the polar modes, α is 0.73, and with a mean phonon of 35 meV the length √(ħ/2mω) is 16.6 Å. The polaron is bound by 25.7 meV, and its mass is 0.46.", "Holes, at a point near k = (0.35, 0.01, 0): the conductivity mass is 2.6, and α uses ⟨√m⟩² = 2.3. Summed over the polar modes, α is 1.74, and with a mean phonon of 35 meV the length √(ħ/2mω) is 7.0 Å. The polaron is bound by 61.8 meV, and its mass is 3.6. Another valley at the zone-boundary point k = (0.5, 0.5, 0), 0.09 eV further from the gap, is left out.", "Each band within 0.12 eV of an edge is calculated out to 0.4 Å⁻¹ from it, and interpolated smoothly between the calculated directions. The conductivity mass is from the carriers' mean squared speed in those bands, by Boltzmann's weights. Their kT is set to two fifths of the phonons' energy, so that a parabolic band's current would be carried at that energy.", "For the coupling and the range of masses, a band is taken as a parabola in each direction, which understates α and the polaron's mass where it flattens further out. Where it doesn't reach the phonons' energy, the parabola is fitted where it comes nearest to that, and is rough. In the coupling, a split-off band counts by its Boltzmann factor at 300 K, or is left out if it's over 0.04 eV away and flat in some direction. A polaron's mass is the conductivity mass times the factor that Feynman's whole solution gives for the ellipsoid that best fits its band."]}, "run_times": {"this_property": ["r²SCAN DFPT Γ-point phonons, permittivity and Born charges with their ground state (8 atoms, 75 k-points, further k-points of its own for the field's response): 32 s on 16 vCPUs (Intel Xeon).", "r²SCAN single point with band energies, 5 runs (8 atoms, 4×4×4 k-mesh): from 9 s (bands at 5 k-points) to 26 s (bands at 49 k-points) on 4 vCPUs (Intel Xeon), summing to 66 s.", "r²SCAN single point with band energies (8 atoms, 4×4×4 k-mesh, bands at 197 k-points): 12 s on 16 vCPUs (AMD EPYC).", "Together these used 16 vCPU-minutes."]}}